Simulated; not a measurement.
{"formula": "Pd12CuZn3", "space_group": "P4/mmm", "property": "plasma frequency and Fermi velocity", "method": {"name": "r²SCAN", "program": "The DFT code and BoltzTraP2 26.3.1", "known_error": "In our tests on 28 metals, its plasma frequencies missed the measured ones by 13% in the median and were mostly too high, most of all in the magnets Fe and FeSn, at 1.7 and 2.6 times the measured."}, "notes": ["BoltzTraP2 interpolated the bands from 10710 irreducible k-points. The sums over the Fermi surface are at 300 K, without spin–orbit coupling. The plasma frequency is Drude's, unscreened. All electrons are taken to have one mean free path λ, which isn't calculated. Correlations that make electrons heavier are left out."], "structure": {"cell": {"a": 3.858, "c": 15.495}, "sites": [["Pd", "1a", 0, 0, 0], ["Pd", "1b", 0, 0, 0.5], ["Pd", "2g", 0, 0, 0.248], ["Pd", "4i", 0, 0.5, 0.1233], ["Pd", "4i", 0, 0.5, 0.374], ["Cu", "1c", 0.5, 0.5, 0], ["Zn", "1d", 0.5, 0.5, 0.5], ["Zn", "2h", 0.5, 0.5, 0.2491]], "relaxed_in": "r²SCAN", "starting_structure": "a calculated one from the Alexandria database"}, "values": {"plasma_frequency_eV": 5.4, "rms_fermi_velocity_1e5_m_per_s": 3.92, "resistivity_times_mean_free_path_1e-16_ohm_m2": 8.12, "lowest_plasma_frequency_eV": 5.24, "highest_plasma_frequency_eV": 5.48, "resistivity_times_mean_free_path_along_best_axis_1e-16_ohm_m2": 7.97, "resistivity_times_mean_free_path_along_worst_axis_1e-16_ohm_m2": 8.45}, "ground_state": {"method": "r²SCAN", "program": "dft", "energy_above_hull_meV_per_atom": 35, "magnetic_order": "none"}, "notes_on_the_results": {"notes": ["The plasma frequency is 5.48 eV in the ab plane and 5.24 along c, with a root mean square of 5.40. On their own k-mesh, these sums have 1.05 states per eV and atom at the Fermi level.", "The resistivity times λ is 7.97 × 10⁻¹⁶ Ω m² in the ab plane and 8.45 along c, with a harmonic mean of 8.12."]}, "run_times": {"this_property": ["r²SCAN single point with band energies, 38 runs (16 atoms, 196 k-points): from 16 s (bands at 44 k-points) to 85 s (bands at 595 k-points) on 16 vCPUs, summing to 30 min.", "BoltzTraP2, band interpolation and Boltzmann transport, 5 runs (16 atoms, 12 bands): from 6 s (44 irreducible k-points) to 20 s (1,467 irreducible k-points) on 4 vCPUs (AMD EPYC), summing to 51 s.", "BoltzTraP2, band interpolation and Boltzmann transport, 2 runs (16 atoms, 12 bands): 80 s (3,900 irreducible k-points) and 9.5 min (10,710 irreducible k-points) on 32 vCPUs.", "Together these used 14 vCPU-hours."]}}